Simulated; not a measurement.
{"formula": "YCuOSe", "space_group": "P4/nmm", "property": "point defect", "of": {"defect": "Y on Cu's site"}, "method": {"name": "r²SCAN supercell at one k-point, searched from several starting structures in PBEsol, corrected for its size, and set against HSE06's band edges", "program": "VASP 6.6.1, with our DFT code for the band edges and the permittivity, and pydefect 0.10.1 for the correction"}, "notes": ["Charges from +2 to −4 were calculated, in a supercell of 64 atoms whose images lie 11.0 Å apart. There, at one mean-value k-point, away from Γ, VASP relaxed 28 defect structures with PBEsol, and then, with r²SCAN, the best at each charge that the defect held. A relaxation stops, often at its first step in the second functional, once it is predicted to gain under 4 meV more in the first or 8 meV in the second, and that gain is counted. One that runs out of steps may have up to 50 meV left. The size correction (after Kumagai and Oba) uses a static permittivity of 14 to 21 by axis.", "O₂ is taken as no richer than at 1000 K and 1 bar, and all else is at 0 K.", "The remaining notes are on the crystal's structure and ground state.", "r²SCAN puts Cu's and Ag's filled d levels too high, so such a compound's gap is typically 0.6 to 1.1 eV too narrow, and can close."], "caution": "Some of these results are doubtful; see the notes after them.", "values": {"host_band_gap_eV": 2.43, "stable_charges": [2, 1, 0, -1, -2, -3], "transition_levels": [{"charges": "+2/+1", "above_valence_band_eV": 1.34, "below_conduction_band_eV": 1.09}, {"charges": "+1/0", "above_valence_band_eV": 1.59, "below_conduction_band_eV": 0.84}, {"charges": "0/-1", "above_valence_band_eV": 2.02, "below_conduction_band_eV": 0.41}, {"charges": "-1/-2", "above_valence_band_eV": 2.12, "below_conduction_band_eV": 0.31}, {"charges": "-2/-3", "above_valence_band_eV": 2.4, "below_conduction_band_eV": 0.03}], "formation_energy_with_fermi_level_at_valence_band_top_eV": {"+2": 1.82, "+1": 3.16, "0": 4.75, "-1": 6.76, "-2": 8.88, "-3": 11.28, "-4": 13.93}, "formation_energy_with_fermi_level_in_mid_gap_eV": 4.25, "growth_for_these_energies": {"favours_the_defect": "most", "chemical_potentials_from_elements_at_0_K_eV": {"Y": -4.78, "Cu": 0.0}, "in_equilibrium_with": ["the phases into which the crystal would decompose, in its place", "elemental Cu", "solid Cu₃Se₂ from the Materials Project", "solid Y₂Se₃ from the Materials Project"]}, "opposite_growth": {"chemical_potentials_from_elements_at_0_K_eV": {"Y": -5.58, "Cu": 0.0}, "in_equilibrium_with": ["the phases into which the crystal would decompose, in its place", "elemental Cu", "solid Cu₃Se₂ from the Materials Project", "solid Y₂O₂Se from the Materials Project", "solid Y₂O₃ from the Materials Project"], "adds_to_formation_energy_eV": 0.8}, "unpaired_electrons": {"+2": 0, "+1": 1, "0": 0, "-1": 1, "-2": 0, "-3": 1}, "capture_of_a_carrier": {"charge_before": 1, "captures": "hole", "zero_phonon_line_eV": 1.34, "relaxation_energy_eV": 0.45, "mean_phonon_energy_meV": 19, "huang_rhys_factor": 23.4, "classical_barrier_to_nonradiative_capture_eV": 0.43, "emission_peak_if_radiative_eV": 0.88, "emission_width_at_300_K_eV": 0.37}}, "structure": {"origin_choice": 2, "cell": {"a": 3.872, "c": 8.737}, "sites": [["Y", "2c", 0.25, 0.25, 0.3723], ["Cu", "2a", 0.75, 0.25, 0], ["O", "2b", 0.75, 0.25, 0.5], ["Se", "2c", 0.25, 0.25, 0.8185]], "relaxed_in": "r²SCAN", "starting_structure": "a calculated one from the Materials Cloud three-dimensional crystals database, as copied in the data set Massive Atomic Diversity"}, "ground_state": {"method": "r²SCAN", "program": "our DFT code", "energy_above_hull_meV_per_atom": 13, "magnetic_order": "none"}, "notes_on_the_results": {"notes": ["Aligned by the mean electrostatic potential, HSE06's valence-band top lies 0.61 eV below r²SCAN's, and its conduction-band bottom 0.06 eV above r²SCAN's, whose gap is 1.77 eV with the supercell's settings. Unless it is said below, a deep level stays put while those edges move, so its depth changes by that edge's shift.", "At a charge of +2, it has 4 Se at 2.61 to 2.66 Å and 4 Cu at 2.98 to 3.01 Å, where Cu had 4 Se at 2.50 Å and 4 Cu at 2.74 Å. At a charge of +1, with one unpaired electron and 53% of the atoms' spin on two Y and one Cu, it has 4 Se at 2.63 to 2.71 Å and 5 Cu at 2.84 to 3.04 Å, where Cu had 4 Se at 2.50 Å and 4 Cu at 2.74 Å, and one Cu atom has moved 1.0 Å towards the defect's site. At a charge of 0, it has 4 Se at 2.61 to 2.75 Å and 5 Cu at 2.72 to 3.07 Å, where Cu had 4 Se at 2.50 Å and 4 Cu at 2.74 Å, and lies 0.3 Å off the site, and one Cu atom has moved 1.1 Å towards the defect's site. At a charge of −1, with one unpaired electron and 55% of the atoms' spin on two Y and one Cu, it has 4 Se at 2.65 to 2.78 Å and 6 Cu at 2.79 to 3.14 Å, where Cu had 4 Se at 2.50 Å and 4 Cu at 2.74 Å, and 2 Cu atoms have moved 1.0 to 1.1 Å towards the defect's site. At a charge of −2, it has 4 Se at 2.67 to 2.81 Å and 6 Cu at 2.74 to 3.17 Å, where Cu had 4 Se at 2.50 Å and 4 Cu at 2.74 Å, and 2 Cu atoms have moved 1.2 Å towards the defect's site.", "At a charge of −4 it or the atoms near it can rearrange, but the best such structure that was found misses being stable by 0.22 eV where it comes nearest: it has 4 Se at 2.73 to 2.90 Å and 7 Cu at 2.79 to 3.29 Å, where Cu had 4 Se at 2.50 Å and 4 Cu at 2.74 Å, and 3 Cu atoms have moved 1.2 to 1.3 Å towards the defect's site.", "These energies put the crystal 13 meV per atom above its competing phases of other formulas, which is within the functional's error, so it is taken as level with them, which narrows the chemical potentials' range or fixes them.", "At a charge of +1 the defect can capture a hole from the valence-band top, which frees 1.34 eV. The atoms then move, by 5.4 amu^½ Å in mass-weighted distance, and give 0.45 eV to phonons, so the emission peaks at 0.88 eV. Of that relaxation, 0.13 eV is the correction for the cell's size, mostly for the ions' polarisation beyond it. The motion and its forces are only those within the cell. By the forces that set off that motion, the phonons' mean energy is 19 meV, and so the Huang–Rhys factor is 23. That makes the band 0.22 eV wide at half its height in the cold, and 0.37 eV at 300 K. The two states' parabolas cross 0.43 eV up, which is the classical barrier to capture without light. Any error in HSE06's gap passes into these energies. Stiff modes rule the phonons' mean energy, so the Huang–Rhys factor is a lower bound. In our tests in GaN, this method's emission peaks were 0.15 to 0.9 eV too low.", "That near the conduction-band bottom, and at so high a charge, (−2/−3) may not lie in the gap at all, given the error of the correction for the cell's size.", "The level (−2/−3) lies inside r²SCAN's own conduction band, and would leave the gap if it moved with that edge to HSE06's. The charge −1 is stable by only 0.05 eV, which is within this method's error, so it may not be stable at all. Its structure at a charge of −3 isn't described here, and may differ by bonds that are broken or made. This Y has its usual valence at a charge of +2, so at −2 and −3 the last electrons may be trapped on the host's atoms beside it. Only the nearest neighbours are listed, so longer bonds may be left out. Where Y has a partly filled d shell, its levels are less sure, since r²SCAN misplaces such a shell. HSE06 often makes so wide a gap too narrow, by a few tenths of an eV or, in the widest, by over 2 eV, so levels may lie further from one edge or both than is given, and one just inside the true gap may be missed. The edges' error also passes into the formation energies of charged states, and of those with a shallow or localised carrier."], "on_the_method": {"known_error": "This sort of defect wasn't checked systematically, but donors' levels deeper than 0.1 eV were 0.4 eV from measured ones on average, and anion vacancies' 0.6 eV; formation energies were 0.5 eV off for Schottky and Frenkel pairs, nearly all in halides, and a like calculation of neutral oxygen vacancies was 0.8 eV off."}}, "run_times": {"this_property": ["Our DFT code, r²SCAN single point (8 atoms, 72 k-points): 7 s on 4 vCPUs (AMD EPYC).", "Our DFT code, HSE06 single point with band energies (8 atoms, 72 k-points, bands at 1 k-point): 24 s on 16 vCPUs (AMD EPYC).", "Our DFT code, r²SCAN single point with band energies (8 atoms, 128 k-points, bands at 4 k-points): 8 s on 4 vCPUs (AMD EPYC).", "Our DFT code, r²SCAN DFPT Γ-point phonons, permittivity and Born charges with their ground state (8 atoms, 100 k-points, further k-points of its own for the field's response): 24 s on 16 vCPUs (AMD EPYC).", "pydefect, finite-size charge corrections, 31 runs: 2 to 3 s each on 4 vCPUs (AMD EPYC), summing to 67 s.", "Its runs, timed or not, include those on the perfect crystal, and any on an element, but not those behind its hull of competing phases."]}}